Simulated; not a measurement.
{"formula": "CuZn3InS5", "space_group": "P1", "property": "Seebeck coefficient against doping and temperature", "of": {"carriers": "electrons"}, "method": {"name": "Boltzmann equation at a constant relaxation time, on r²SCAN's bands with spin–orbit coupling", "program": "The DFT code and BoltzTraP2 26.3.1", "known_error": "In our only tests with gaps over 1 eV in r²SCAN, on three oxides and TiCoSb, whose gaps reach 2.2 eV, it fell short of all 14 measured coefficients, typically by a third. Our checks add no k-points between the lines that a note describes, so a value can occasionally be off by several times what they show, above all where many bands cross near an edge, as in a supercell."}, "notes": ["Each mass is that of one parabolic band with as many electrons and the same conductivity or Seebeck coefficient.", "The values without an axis are for grains of all orientations side by side. In so low a symmetry the axes are the conductivity's principal ones, which are found anew at each doping and temperature.", "While one sign of carrier conducts, the coefficient depends on how the relaxation time changes with energy, and not on its length. The second set of values has scattering in proportion to the density of states, which in doped crystals missed measurements by more, nearly always falling short, and sometimes had the wrong sign.", "The highest power factor is sought among the dopings of 10¹⁷ to 10²¹ per cm³ that give the coefficient the carriers' own sign, and leave the Fermi level within 0.5 eV of the gap.", "Doping only moves the Fermi level in the static crystal's bands, which is crude at 10²¹ per cm³. Phonon drag and polarons are left out, and whether the crystal can be so doped or so heated isn't calculated.", "The remaining notes are on the crystal's structure and ground state.", "r²SCAN puts Cu's and Ag's filled d levels too high, so such a compound's gap is typically 0.6 to 1.1 eV too narrow, and can close."], "caution": "Some of these results are doubtful; see the notes after them.", "values": {"net_doping_per_cm3": [1e+18, 1e+19, 1e+20, 1e+21], "seebeck_coefficient_microvolt_per_K": {"300 K": [-280, -112, -31, null], "600 K": [-372, -187, -61, null], "900 K": [-429, -238, -89, null]}, "seebeck_coefficient_with_scattering_by_density_of_states_microvolt_per_K": {"300 K": [-231, -72, -7, null], "600 K": [-316, -133, -17, null], "900 K": [-367, -177, -31, null]}, "seebeck_coefficient_by_axis_microvolt_per_K": {"best conducting": {"300 K": [-281, -113, -32, null], "600 K": [-374, -188, -63, null], "900 K": [-432, -241, -93, null]}, "second": {"300 K": [-280, -112, -30, null], "600 K": [-372, -186, -59, null], "900 K": [-428, -237, -86, null]}, "third": {"300 K": [-280, -112, -30, null], "600 K": [-371, -186, -59, null], "900 K": [-428, -237, -86, null]}}, "conductivity_over_relaxation_time_1e18_per_ohm_m_s": {"300 K": [0.14, 1.3, 9.6, null], "600 K": [0.13, 1.2, 9.2, null], "900 K": [0.12, 1.1, 8.7, null]}, "conductivity_over_relaxation_time_by_axis_1e18_per_ohm_m_s": {"best conducting": {"300 K": [0.16, 1.5, 11, null], "600 K": [0.15, 1.4, 11, null], "900 K": [0.13, 1.3, 10, null]}, "second": {"300 K": [0.13, 1.2, 8.9, null], "600 K": [0.12, 1.2, 8.6, null], "900 K": [0.11, 1.1, 8.0, null]}, "third": {"300 K": [0.13, 1.2, 8.7, null], "600 K": [0.12, 1.1, 8.4, null], "900 K": [0.11, 1.0, 7.9, null]}}, "undoped_seebeck_coefficient_microvolt_per_K": {"900 K": -650}, "undoped_seebeck_coefficient_with_scattering_by_density_of_states_microvolt_per_K": {"900 K": -695}, "undoped_seebeck_coefficient_by_axis_microvolt_per_K": {"best conducting": {"900 K": -645}, "second": {"900 K": -600}, "third": {"900 K": -709}}, "undoped_conductivity_over_relaxation_time_1e18_per_ohm_m_s": {"900 K": 0.0027}, "undoped_conductivity_over_relaxation_time_by_axis_1e18_per_ohm_m_s": {"best conducting": {"900 K": 0.003}, "second": {"900 K": 0.0025}, "third": {"900 K": 0.0024}}, "undoped_carriers_of_each_sign_per_cm3": {"900 K": 2.1e+16}, "fermi_level_above_the_conduction_band_bottom_eV": {"300 K": [-0.01, 0.08, 0.33, null], "600 K": [-0.09, 0.05, 0.32, null], "900 K": [-0.19, 0.0, 0.3, null]}, "conductivity_mass_in_electron_masses": {"300 K": [0.2, 0.21, 0.3, null], "600 K": [0.22, 0.23, 0.3, null], "900 K": [0.24, 0.25, 0.32, null]}, "seebeck_mass_in_electron_masses": {"300 K": [0.19, 0.19, 0.22, null], "600 K": [0.19, 0.2, 0.22, null], "900 K": [0.2, 0.21, 0.23, null]}, "highest_power_factor_over_relaxation_time_1e10_W_per_m_K2_s": {"300 K": 1.7, "600 K": 4.6, "900 K": 7.9}, "doping_at_that_power_factor_per_cm3": {"300 K": 7e+18, "600 K": 2e+19, "900 K": 4e+19}, "seebeck_coefficient_at_that_power_factor_microvolt_per_K": {"300 K": -136, "600 K": -139, "900 K": -144}, "gap_of_these_bands_eV": 1.3}, "structure": {"cell": {"a": 6.321, "b": 6.658, "c": 10.172, "alpha": 109.11, "beta": 90.02, "gamma": 89.97}, "sites": [["Cu", "1a", 0, 0, 0], ["Cu", "1a", 0.4993, 0.8712, 0.3973], ["Zn", "1a", 0.0033, 0.2028, 0.4015], ["Zn", "1a", 0.4972, 0.265, 0.2067], ["Zn", "1a", 0.496, 0.4629, 0.5892], ["Zn", "1a", 0.4987, 0.6697, 0.0017], ["Zn", "1a", 0.9903, 0.4022, 0.7944], ["Zn", "1a", 0.9972, 0.7995, 0.598], ["In", "1a", 0.499, 0.0616, 0.7994], ["In", "1a", 0.9978, 0.5984, 0.1997], ["S", "1a", 0.3627, 0.9988, 0.0099], ["S", "1a", 0.3657, 0.4143, 0.7971], ["S", "1a", 0.3674, 0.7907, 0.5868], ["S", "1a", 0.3694, 0.1957, 0.3999], ["S", "1a", 0.3907, 0.6001, 0.2006], ["S", "1a", 0.8624, 0.88, 0.4077], ["S", "1a", 0.8675, 0.2478, 0.1984], ["S", "1a", 0.8677, 0.6714, 0.9895], ["S", "1a", 0.8672, 0.4698, 0.5974], ["S", "1a", 0.8913, 0.0678, 0.8014]], "relaxed_in": "r²SCAN", "starting_structure": "a calculated one from the Materials Project"}, "ground_state": {"method": "r²SCAN", "program": "dft", "energy_above_hull_meV_per_atom": 11, "magnetic_order": "none"}, "notes_on_the_results": {"notes": ["The bands have a gap of 1.30 eV, against a gap of 1.31 eV without spin–orbit coupling.", "Within 0.3 eV of their bottom, the conduction bands have minima at Γ (one valley).", "The sums count the calculated bands' states within 1.2 eV of the band edges, with BoltzTraP2's limit on the Fermi function's argument (fd._FD_XMAX) set to 60. For the second set, our script finds the mean squared velocity at each energy in bins of 0.005 meV, on up to eight randomly shifted k-meshes.", "BoltzTraP2 interpolated the bands from 610 k-points that symmetry leaves distinct, and misses further points near the edges by about 1 meV. The crystal's lattice planes lie up to 9.6 Å apart, so each k-point near a band edge was put on a line of 12 across the zone, at right angles to those planes. As a check, the sums were repeated with lines of half as many, and with a Fourier series that is smoother from one line to the next, each time with other random shifts. That changes the given tables of Seebeck coefficients and conductivities by 1% or less, with a coefficient's size taken as at least 86 μV/K and at most 500.", "The undoped values hang on the gap, and the coefficient above all on the assumption that electrons and holes have the same relaxation time. At 900 K they hold only for a perfect crystal, since a real one's defects can outnumber so few carriers. At 300 and 600 K so few carriers cross the gap that they aren't given.", "A null Seebeck coefficient at one doping is where the Fermi level would lie over 0.5 eV beyond the gap, which wasn't calculated."]}, "run_times": {"this_property": ["r²SCAN+SOC single point with band energies, 4 runs (20 atoms, 24 k-points): from 27 s (bands at 7 k-points) to 85 s (bands at 62 k-points) on 16 vCPUs (AMD EPYC), summing to 4.2 min.", "r²SCAN+SOC single point with band energies, 3 runs (20 atoms, 24 k-points, bands at 151 k-points): 4.4 to 6.4 min each on 16 vCPUs (Intel Xeon), summing to 17 min.", "BoltzTraP2, band interpolation and Boltzmann transport, 3 runs (20 atoms, 24 bands): from 55 s (610 irreducible k-points) to 80 s (385 irreducible k-points) on 4 vCPUs (AMD EPYC), summing to 3.5 min.", "BoltzTraP2, band interpolation and search for valleys (20 atoms, 24 bands, 163 irreducible k-points): 13 s on 4 vCPUs (Intel Xeon).", "Together these used 5.8 vCPU-hours."]}}